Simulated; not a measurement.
{"defect": "a dangling bond on Si, backed by two N and one O", "passivant": "H", "place": "3.5 Å into the amorphous Si₂N₂O from interface 1, Si(001) under Si₂N₂O", "stack": "Si₂N₂O on Si(001)", "series": ["one dangling bond's passivants (at H178, a dangling bond on Si, backed by two N and one O) in a stack of Si₂N₂O on Si(001), by the passivant", "H on the dangling bonds in a stack of Si₂N₂O on Si(001)"], "model": "The clean cell has 244 atoms and is 11.5 × 11.5 Å in the plane. It repeats 18 Å of Si and 10 Å of amorphous Si₂N₂O, with no vacuum. In the plane the Si has r²SCAN's lattice constant (a = 5.444 Å). The film is one small, fully bonded network of about 2.9 g/cm³, which stands in for the glass. The channel's atoms with one, two and three bonds to O or N number 2, 6 and 1 at interface 1, and 2, 6 and 1 at interface 2. The cell is one of 48 networks that were annealed by switching bonds under a model of springs, with eight H atoms on chosen sorts of site. The learned potential PET-MAD relaxed the lowest, and r²SCAN chose among eight for a low energy, a clean gap, a small field in the channel and a usual density. The first choice broke bonds as it aged, and this is a later one. The cell was aged until 47 anneals and pushes with PET-MAD proposed nothing that r²SCAN put 0.01 eV lower. r²SCAN then relaxed its atoms and its period. A real interface has many local structures, and this is only one.", "method": "Plane-wave PAW DFT in our DFT code, with waves that fade out about a cutoff of 510 eV and end at 561, the one k-point (¼, ¼, ¼) and 0.01 eV of Gaussian smearing. The meta-GGA r²SCAN and the screened hybrid HSE06 each relaxed all the atoms, at a fixed lattice. The learned potential PET-MAD, which knows no charge, relaxed 12 starts of the bare defect and 13 with the passivant, and proposed their forms. Rough neutral single points, and then the relaxed states' orbitals, suggested which charges could be stable with the Fermi level between about -1.6 and 2.7 eV on HSE06's scale below. No charge past ±4 was tried, nor past ±2 in a cell that differs from the clean one only by an O atom or an added H. r²SCAN relaxed the likeliest forms, and any that were built by rule, with the charge +1, 0 or −1 when bare and 0 with the passivant. In each charge that the passivated one held, it also relaxed any new form among the lowest two that another learned potential found from those forms and 32 or more distortions. HSE06 relaxed the lowest of them, and further starts. Each charge's lowest state was then solved again with a free spin and a search for lower electronic states. A charge counts only if it stays at the defect, and its periodic images are removed by this study's own solution of Komsa and Pasquarello's model for layered dielectrics. The single points are only of the charges that HSE06 holds. So small a cell can't show a shallow level. A layer's band edges are calculated apart, in the same functional on a k-mesh, and lined up by the potential at its inner atoms. They are the bulk material's, and lack a thin layer's confinement, though a monolayer's are those of the lone sheet. A crystal's have r²SCAN's shift from spin–orbit coupling, which nothing else has, and a glass's lie in the tails of its bands. No energy has vibrations or temperature.", "known_errors": "Against 10 measured activation energies of H₂'s reaction with dangling bonds and of the H's loss, with zero-point terms, HSE06 was 0.35 eV off on average (16% of their size). That missed our marks, but beat predicting no change between like cases. The others' mean misses were: HISS 0.36 eV (17%), r²SCAN 0.39 eV (18%). At the Si and Ge of a channel, its barriers counted from H₂ in the gas were on average 0.33 eV too low (21%), and its energies to free an H atom 0.48 eV too high (18%). Some of the measured barriers count from H₂ dissolved in the oxide, which could move that first error by 0.1 eV (6%) either way. Those are all in Si, SiGe, SiC or SiO₂, and no other material's, passivant's or step's energy was checked. r²SCAN's anharmonic X–H stretches were on average 2.6% from 12 measured ones, some of them on free surfaces. That failed our check, as it did no better between like cases than predicting no change. Against 10 measured levels of dangling bonds at Si and SiC under SiO₂, HSE06 was 0.58 eV off on average (28% of the gap). That failed our check, as it did no better between like cases than predicting no change. On Si its +1/0 levels were on average 0.31 eV too low (28%), and its 0/−1 levels 0.13 eV too high (12%). On SiC those of a C adatom over a second-layer C, which may not be the measured centre, were 2.01 eV too high (62%). Against 46 measured levels of main-group defects in bulk crystals, placed in the middle of such stacks' channels, HSE06 gave a value for 43, and was 0.13 eV off on average (7% of the gap). That missed our marks, but beat predicting no change between like cases. Against 24 measured levels of transition metals placed likewise, HSE06 was 0.18 eV off on average (13% of the gap). That passed our check. Against 9 measured levels in insulators, which are less surely assigned, HSE06 gave a value for 7, and was 0.54 eV off on average (8% of the insulator's calculated gap), mostly too low. That missed our marks, but beat predicting no change between like cases. Against 36 measured valence offsets at insulators, HSE06 was 0.73 eV off on average (36% of their size), mostly too low. That missed our marks, but beat predicting no change between like cases. HSE06's isotropic hyperfine couplings were a median of 22% from 9 measured ones. That missed our marks, but beat predicting no change between like cases. A 4×4 k-mesh moved r²SCAN's formation energies of seven defects by up to 0.03 eV (about 1%) in a stack on Si that is 12 Å wide, and a Si vacancy's by 0.18 eV (about 5%) in one of 11 Å. The search for forms had one round unless the method says two, and it can miss a lower one, above all in a glass. After one round, a harder search put some charge over 0.1 eV lower in r²SCAN in 18 of 70 random defects, by 0.55 eV on average (19% of those formation energies) and up to 1.3. After two, a third round did so in 8 of 50 others, by 0.47 eV on average (23% of those formation energies) and up to 1.0. A state with fewer than two unpaired electrons had our DFT code's light search for lower electronic states, and its standard one lowered none of 180 such states. In 139 defects, VASP's r²SCAN levels on the same structures differed by 0.02 eV on average (0.8% of the first layer's HSE06 gap). In 73 cases drawn at random, a wider search from another seed found a passivated form over 0.1 eV lower in r²SCAN for 21, by up to 3.44 eV (74% of its binding energy). In 69 cases, VASP's r²SCAN binding energy on the same structures differed by 0.03 eV on average (0.5%).", "notes": ["The passivated site is the clean stack's own, which was built round this H.", "In each charge the search preferred forms in which the passivant stays as a cap on that atom. One with other bonds can be lower.", "The lone interstitial: In HSE06's charge +1 it brings the new bonds N126–Si211, N152–Si209 and N155–H245.", "Bare: The defect may have further levels in its own layer's wider gap, since a charge whose orbital lies in the bands of Si can't be kept on it here.", "Bare: At a level outside the gap of Si, one of the two charges would in time give its carrier to those bands. It stays at the defect here, since this thin cell's gap is wider or its own atoms hold it.", "With the passivant: No other charge was run, as no form had an orbital at the defect that could take one in that range. This cell can't show a shallow level.", "With the passivant: The defect may have further levels in its own layer's wider gap, since a charge whose orbital lies in the bands of Si can't be kept on it here."], "conventions": "Edges, levels and orbitals count from each functional's own valence edge of Si, where that layer comes nearest to the bare defect, though a lone interstitial inside that layer counts from the edge at its own place. A built-in field makes that edge vary with depth, which moves any energy that changes the charge. A binding energy is what it takes to remove the passivant, and a reaction energy is negative where passivation gives energy off. An energy at an edge or at mid-gap has the Fermi level there in Si, and each defect in its lowest held charge. Atoms keep their numbers in the clean stack, added ones follow those, and z runs across the layers. Each near atom is at its periodic image nearest the defect, so a bond may cross the cell's edge. An IAO charge is an atom's charge in our DFT code's intrinsic atomic orbitals.", "band_edges_eV": {"HSE06": {"Si": {"valence": 0.0, "conduction": 1.13}, "amorphous Si₂N₂O": {"valence": -1.62, "conduction": 3.38}}, "HISS": {"Si": {"valence": 0.0, "conduction": 1.41}, "amorphous Si₂N₂O": {"valence": -1.92, "conduction": 3.96}}, "TASK": {"Si": {"valence": 0.0, "conduction": 1.0}, "amorphous Si₂N₂O": {"valence": -1.51, "conduction": 3.79}}, "r²SCAN": {"Si": {"valence": 0.0, "conduction": 0.76}, "amorphous Si₂N₂O": {"valence": -1.26, "conduction": 2.81}}, "G₀W₀ from HSE06, in the bulk crystal, on HSE06's scale, with no like correction to the defect's levels": {"known_error": "G₀W₀'s edges aren't shown to be better than the hybrids'. It has no vertex terms or vibrations, its gap of Si is 1.41 eV, or 26% over the 1.12 measured at room temperature, and a start from r²SCAN made seven crystals' gaps 6 to 15% narrower.", "Si": {"valence": -0.55, "conduction": 0.86}}}, "binding_energy_eV": {"against a free H atom": {"with both in charge 0": {"HSE06": 4.08, "HISS": 4.16, "r²SCAN": 4.09}, "at the valence edge": {"HSE06": 4.08, "HISS": 4.16, "r²SCAN": 4.09}, "at mid-gap": {"HSE06": 4.08, "HISS": 4.16, "r²SCAN": 4.09}, "at the conduction edge": {"HSE06": 4.08, "HISS": 4.16, "r²SCAN": 4.09}}, "against interstitial H, as found at one place 4.5 Å into the amorphous Si₂N₂O": {"at the valence edge, where HSE06 gives that the charge +1": {"HSE06": 0.48, "r²SCAN": 0.77}, "at mid-gap, where HSE06 gives that the charge +1": {"HSE06": 1.04, "r²SCAN": 1.15}, "at the conduction edge, where HSE06 gives that the charge +1": {"HSE06": 1.6, "r²SCAN": 1.53}}}, "reaction_energy_at_mid-gap_eV": {"exchanging atoms with H₂ molecules": {"HSE06": -1.81, "HISS": -1.9, "r²SCAN": -1.75}}, "effect on the gap of Si": {"bare, it is neutral across the gap; with the passivant, it is neutral across the gap": ["HSE06", "HISS", "r²SCAN"]}, "lowest_held_charges_as_the_Fermi_level_rises_through_that_gap": {"bare": {"HSE06": ["0"], "HISS": ["0"], "TASK": ["0"], "r²SCAN": ["0"]}, "passivated": {"HSE06": ["0"], "HISS": ["0"], "r²SCAN": ["0"]}}, "charge_transition_levels_eV": {"bare": {"+1/0": {"HSE06": -0.45, "HISS": -0.35, "TASK": -0.82, "r²SCAN": -0.82}, "0/−1": {"HSE06": 1.35, "HISS": 1.69, "TASK": 1.37, "r²SCAN": 1.11}}, "passivated": "No deep level was found."}, "agreement_of_the_functionals": {"spread_of_the_binding_energy_at_mid-gap": "0.08 eV, or 2% of HSE06's binding energy", "all_give_the_reaction_with_the_elements_one_sign": true, "all_give_one_effect_on_the_gap": true}, "bare_at_mid-gap_in_HSE06": [{"charge": "0", "net_spin_moment_mu_B": 1, "atoms": [{"atom": "Si177", "bonds_angstrom": {"O224": 1.637, "N145": 1.75, "N136": 1.755}, "bond_angles_degrees": [100.0, 107.4, 108.0], "iao_charge": 1.19, "iao_charge_in_the_clean_stack": 1.35}], "largest_move_of_a_host_atom_angstrom": {"within 5 Å": 0.07, "beyond": 0.03}, "hirshfeld_spins": {"Si177": 0.64}, "hyperfine_couplings_MHz": [{"atom": "Si177", "isotope": "Si-29", "isotropic": -1067.2, "principal_values": [-1197.0, -1002.7, -1001.9]}, {"atom": "O224", "isotope": "O-17", "isotropic": -56.1, "principal_values": [-70.9, -49.3, -48.1]}, {"atom": "N145", "isotope": "N-14", "isotropic": 35.4, "principal_values": [31.0, 31.5, 43.9]}, {"atom": "N136", "isotope": "N-14", "isotropic": 29.9, "principal_values": [26.9, 27.2, 35.4]}], "localised_orbitals": [{"eV": -1.05, "spin": "up", "filling": 1.0, "share_on_the_near_atoms": 0.43, "largest_shares": {"Si177": 0.25, "N145": 0.05}}, {"eV": 2.13, "spin": "down", "filling": 0.0, "share_on_the_near_atoms": 0.7, "largest_shares": {"Si177": 0.43}}], "included_correction_for_periodic_images_eV": 0.0}], "passivated_in_HSE06": [{"charge": "0", "net_spin_moment_mu_B": 0, "atoms": [{"atom": "Si177", "bonds_angstrom": {"H178": 1.456, "O224": 1.629, "N145": 1.741, "N136": 1.742}, "bond_angles_degrees": [101.1, 108.1, 108.4, 111.0, 111.6, 115.7], "iao_charge": 1.35, "iao_charge_in_the_clean_stack": 1.35}, {"atom": "H178", "bonds_angstrom": {"Si177": 1.456}, "iao_charge": -0.12, "iao_charge_in_the_clean_stack": -0.12}], "distances_across_the_defect_angstrom": {"Si177–H178": 1.46}, "largest_move_of_a_host_atom_angstrom": {"within 5 Å": 0.0, "beyond": 0.0}, "included_correction_for_periodic_images_eV": 0.0, "near_atoms_angstrom": {"H178": [-0.37, 0.59, 0.22], "Si177": [0.37, -0.59, -0.22], "O224": [1.98, -0.35, -0.12], "N136": [0.18, -0.83, -1.94], "N145": [-0.02, -2.08, 0.58], "O220": [-2.36, -0.73, -1.06], "H168": [-2.03, -1.31, 1.51], "Si184": [-1.42, -0.59, -2.4], "O230": [-0.12, 2.2, 1.97], "Si196": [2.78, -1.78, -0.31], "O231": [-1.8, 2.63, -1.07], "H174": [-0.16, 2.84, -1.99], "Si190": [0.78, -2.39, -2.41], "Si182": [-0.57, -3.51, -0.31], "Si197": [1.08, -3.13, 1.5], "O239": [2.06, -2.68, -1.46], "Si204": [-1.54, 2.13, 2.72], "N148": [2.69, -2.43, 1.31], "N125": [-2.68, 2.54, 1.57]}}], "hydrogen's_vibrations_in_r²SCAN": {"charge": "0", "stretches_with_only_that_bond's_atoms_moving_per_cm": [{"bond": "Si177–H178", "length_angstrom": 1.456, "with_H": {"harmonic": 2388, "anharmonic_fundamental": 2331}, "with_D": {"harmonic": 1718, "anharmonic_fundamental": 1688}}], "harmonic_modes_of_its_H_with_all_other_atoms_held_per_cm": [797, 831, 2350], "their_zero_point_energy_eV": {"H": 0.247, "D": 0.174}}, "run_times": ["r²SCAN relaxation in our DFT code, 21 runs (243 to 245 atoms): 43 to 1,125 s each on 16 vCPUs (AMD EPYC, AMD EPYC 9755, Intel Xeon, Intel Xeon 6975P-C).", "search of the defect's forms with the learned potential PET-MAD, 4 runs (243 to 245 atoms): 230 to 355 s each on 16 vCPUs (AMD EPYC, Intel Xeon).", "r²SCAN single point with a search for lower states in our DFT code, 5 runs (243 to 244 atoms): 87 to 236 s each on 16 vCPUs (AMD EPYC).", "r²SCAN rough single points on the proposed forms in our DFT code, 8 runs (243 to 245 atoms): 39 to 168 s each on 16 vCPUs (AMD EPYC, Intel Xeon).", "HSE06 relaxation in our DFT code, 2 runs (244 atoms): 251 to 538 s each on 16 vCPUs (AMD EPYC, Intel Xeon).", "HSE06 single point with a search for lower states in our DFT code, 2 runs (244 atoms): 364 to 2,202 s each on 32 vCPUs (AMD EPYC, Intel Xeon).", "HSE06 relaxation in our DFT code, 3 runs (243 atoms): 14 to 20 s each on one H200.", "HSE06 single point with a search for lower states in our DFT code, 3 runs (243 atoms): 28 to 40 s each on one H200.", "HISS single point with a search for lower states in our DFT code, 3 runs (243 atoms): 45 to 48 s each on one H200.", "HISS single point with a search for lower states in our DFT code (244 atoms): 365 s on 32 vCPUs (AMD EPYC).", "TASK single point with a search for lower states in our DFT code, 4 runs (243 to 244 atoms): 93 to 298 s each on 16 vCPUs (AMD EPYC).", "relaxations with a learned potential, and not DFT, 7 runs (244 to 245 atoms): 6 to 18 s each on one shared H100.", "HISS single point with a search for lower states in our DFT code (244 atoms): 44 s on one H100.", "r²SCAN displacements of hydrogen in our DFT code (244 atoms): 516 s on 16 vCPUs (Intel Xeon).", "r²SCAN relaxation in our DFT code, 17 runs (244 to 245 atoms): 11 to 24 s each on one H100.", "r²SCAN single point with a search for lower states in our DFT code, 3 runs (245 atoms): 11 to 17 s each on one H100.", "HSE06 relaxation in our DFT code, 4 runs (245 atoms): 17 to 26 s each on one H100.", "HSE06 single point with a search for lower states in our DFT code, 3 runs (245 atoms): 30 to 35 s each on one H100."]}